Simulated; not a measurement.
{"formula": "Au2AgAl", "space_group": "Imm2", "property": "relaxed structure and formation energy", "method": {"name": "r²SCAN", "program": "our DFT code", "known_error": "On alloys and other crystals with few anions or none in our tests, it missed measured formation enthalpies by 0.05 eV per atom and volumes by 1.5% on average. Its competing phases and elements may have used any of our builds. Put on one zero, their energies agreed within 0.13 meV per atom in nine of ten, but about one magnetic run in fifty ended in another state."}, "notes": ["A learned potential took the relaxation's first steps, and DFT finished it. No distortion of lower symmetry was looked for, except any that an order of spins or orbitals brings, so the crystal may be unstable against one.", "The values with spin–orbit coupling rest on a further run, with no atom moved. All the others leave it out. In our tests on six compounds, our DFT code and VASP differed by 0.01 eV per atom on average in the coupling's effect on the formation energy.", "The hull is built from a list of measured and predicted phases of these elements, in the same method. Most of those were relaxed by a learned potential and then loosely by DFT, which in a few left the potential's cell as it was.", "In our tests the cohesive energies of 22 transition metals missed by 0.4 eV per atom on average, and a compound carries its elements' errors in proportion.", "The states at the Fermi level are averaged over about 0.1 eV.", "A label such as Au1 counts that element's sites, in the structure's order.", "The formation energy is relative to fcc Au, fcc Ag and fcc Al."], "structure": {"cell": {"a": 3.617, "b": 4.234, "c": 8.726}, "sites": [["Au", "2a", 0, 0, 0], ["Au", "2b", 0, 0.5, 0.2332], ["Ag", "2a", 0, 0, 0.4616], ["Al", "2b", 0, 0.5, 0.7201]], "relaxed_in": "r²SCAN", "before_relaxation": {"source": "a calculated one from the Alexandria database", "space_group": "Imm2", "cell": {"a": 3.566, "b": 4.342, "c": 8.895}, "sites": [["Au", "2a", 0, 0, 0], ["Au", "2b", 0, 0.5, 0.2312], ["Ag", "2a", 0, 0, 0.4576], ["Al", "2b", 0, 0.5, 0.7189]]}}, "values": {"formation_energy_eV_per_atom": -0.197, "energy_above_hull_meV_per_atom": 58, "cohesive_energy_eV_per_atom": 3.52, "band_gap_eV": 0.0, "states_at_fermi_level_per_eV_per_atom": 0.22, "unenhanced_sommerfeld_coefficient_mJ_per_K2_per_mol_of_atoms": 0.52, "density_g_per_cm3": 13.14, "volume_Å3_per_atom": 16.71, "magnetic_order": "none", "formation_energy_with_spin_orbit_eV_per_atom": -0.209, "band_gap_with_spin_orbit_eV": 0.0, "states_at_fermi_level_with_spin_orbit_per_eV_per_atom": 0.22, "dimensions_of_bonding": 3, "is_polar": true, "nearest_neighbours_Å": {"Au–Al": 2.64, "Ag–Al": 2.78}, "neighbours": {"Au1": "4 Al (2 at 2.64 and 2 at 3.23 Å), 4 Ag at 2.80 Å and 4 Au (2 at 2.94 and 2 at 2.95 Å)", "Au2": "4 Al at 2.79 Å, 4 Ag (2 at 2.91 and 2 at 2.98 Å) and 4 Au (2 at 2.94 and 2 at 2.95 Å) [cuboctahedron]", "Ag": "4 Al (2 at 2.78 and 2 at 3.09 Å) and 8 Au (4 at 2.80, 2 at 2.91 and 2 at 2.98 Å) [cuboctahedron]", "Al": "8 Au (2 at 2.64, 4 at 2.79 and 2 at 3.23 Å) and 4 Ag (2 at 2.78 and 2 at 3.09 Å)"}, "shortest_distances_of_other_pairs_Å": {"Ag–Ag": 3.62, "Al–Al": 3.62}, "lowest_mixture_of_other_formulas": [{"formula": "Au7Al4", "space_group": "P2_1/m", "share_of_atoms": 0.642, "formation_energy_eV_per_atom": -0.349, "structure_is_from": "our own calculations"}, {"formula": "Ag3Au", "space_group": "Pm-3m", "share_of_atoms": 0.333, "formation_energy_eV_per_atom": -0.059, "structure_is_from": "the Materials Project"}, {"formula": "AuAl2", "space_group": "Fm-3m", "share_of_atoms": 0.025, "formation_energy_eV_per_atom": -0.483, "structure_is_from": "the Materials Project"}], "energy_above_that_mixture_meV_per_atom": 58}, "notes_on_the_results": {"notes": ["Another structure of this formula, one from Alexandria in space group P4/mmm, lies 45 meV per atom below the crystal. That structure has a formation energy of −0.243 eV per atom and 16.7 Å³ per atom, and is listed with 4 atoms in its primitive cell. On its own mesh of k-points, that structure's gap is zero in r²SCAN.", "No lower state came from starting with parallel spins."]}, "run_times": {"relaxation_and_ground_state": ["The learned potential PET-MAD, first guess at the structure, which DFT may not use (4 atoms): 14 s on 4 vCPUs (AMD EPYC).", "Our DFT code, r²SCAN single point, 4 runs (4 atoms): from 7 s (480 k-points, light settings) to 13 s (128 k-points, spin-polarised) on 4 vCPUs (AMD EPYC), summing to 40 s.", "Our DFT code, r²SCAN relaxation (4 atoms, 588 k-points, 10 steps): 25 s on 4 vCPUs (AMD EPYC).", "Our DFT code, r²SCAN relaxation (4 atoms, 3,072 k-points, 6 steps): 12 s on 16 vCPUs (AMD EPYC).", "Our DFT code, r²SCAN single point with band energies (4 atoms, 768 k-points, bands at 485 k-points): 43 s on 4 vCPUs (Intel Xeon).", "Our DFT code, r²SCAN single point with density of states (4 atoms, 2,048 k-points): 29 s on 4 vCPUs (AMD EPYC).", "Our DFT code, r²SCAN+SOC single point with density of states (4 atoms, 2,048 k-points): 14 s on 16 vCPUs (AMD EPYC).", "Together these used 17 vCPU-minutes."]}}